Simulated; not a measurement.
{"formula": "Y6Au2S", "space_group": "P2_1/c", "property": "plasma frequency and Fermi velocity", "method": {"name": "r²SCAN", "program": "The DFT code and BoltzTraP2 26.3.1", "known_error": "In our tests on 28 metals, its plasma frequencies missed the measured ones by 13% in the median and were mostly too high, most of all in the magnets Fe and FeSn, at 1.7 and 2.6 times the measured."}, "notes": ["BoltzTraP2 interpolated the bands from 342 irreducible k-points. The sums over the Fermi surface are at 300 K, without spin–orbit coupling. The plasma frequency is Drude's, unscreened. All electrons are taken to have one mean free path λ, which isn't calculated. Correlations that make electrons heavier are left out.", "These are the figures of the magnetic order that is given, and can change much with that order."], "caution": "The crystal's structure or ground state is in some doubt; see the notes after the results.", "values": {"plasma_frequency_eV": 1.37, "rms_fermi_velocity_1e5_m_per_s": 1.61, "resistivity_times_mean_free_path_1e-16_ohm_m2": 45.8, "lowest_plasma_frequency_eV": 1.16, "highest_plasma_frequency_eV": 1.62, "resistivity_times_mean_free_path_along_best_axis_1e-16_ohm_m2": 34.9, "resistivity_times_mean_free_path_along_worst_axis_1e-16_ohm_m2": 58.8, "spin_polarisation_of_current_percent": -25}, "structure": {"cell": {"a": 6.599, "b": 7.321, "c": 11.856, "beta": 121.17}, "sites": [["Y", "4e", 0.1096, 0.0353, 0.2546], ["Y", "4e", 0.2386, 0.6732, 0.0656], ["Y", "4e", 0.396, 0.1934, 0.0657], ["Au", "4e", 0.3202, 0.1087, 0.762], ["S", "2a", 0, 0, 0]], "relaxed_in": "r²SCAN", "starting_structure": "a calculated one from the Alexandria database"}, "ground_state": {"method": "r²SCAN", "program": "dft", "energy_above_hull_meV_per_atom": 27, "magnetic_order": "ferromagnetic", "kind_of_order_is_decided_in_this_method": false}, "notes_on_the_results": {"notes": ["The plasma frequency is 1.62 eV along b, 1.29 at 4° from a and 1.16 at 4° from the normal to the ab plane, with a root mean square of 1.37.", "The resistivity times λ is 34.9 × 10⁻¹⁶ Ω m² along b, 50.2 at 14° from a and 58.8 at 14° from the normal to the ab plane, with a harmonic mean of 45.8.", "The mean plasma frequency is 0.84 eV for the majority spin and 1.09 eV for the minority spin, which add in squares. In these sums the two spins have 0.38 and 0.38 states per eV and atom, with root-mean-square velocities of 1.39 and 1.80 × 10⁵ m/s. With one relaxation time, the current's spin polarisation is 25%, in favour of the minority spin.", "The remaining notes are on the crystal's structure and ground state.", "DFT often gives a metal weak moments that the real one lacks, so this one's may not be real."]}, "run_times": {"this_property": ["r²SCAN single point with band energies, 5 runs (18 atoms, 200 k-points, spin-polarised): from 1.7 min (bands at 136 k-points) to 2.7 min (bands at 320 k-points) on 16 vCPUs, summing to 11 min.", "BoltzTraP2, band interpolation and Boltzmann transport, 3 runs (18 atoms, 20 bands): from 3 s (53 irreducible k-points) to 5 s (342 irreducible k-points) on 4 vCPUs (AMD EPYC), summing to 12 s.", "Together these used 3.0 vCPU-hours."]}}